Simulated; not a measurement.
{"material": "P4/mcc TaTe₄(100) on Pm-3m RuAl(100)", "family": "joints between two conductors", "design": {"substrate": "RuAl", "film": "TaTe4", "fit": 1}, "method": "One abrupt interface between two stoichiometric slabs in vacuum, at 0 K, with the film strained to the substrate. Indices are on the axes of each space group's standard setting. Each crystal was relaxed beforehand in r²SCAN+rVV10 in VASP. The learned potential PET-MAD ranked its faces and endings, and with D3 chose the arrangement, and but for magnetic metals and some other magnets set the film's thinning and inner displacements and each slab's far face, which DFT holds as they are. r²SCAN+rVV10 in our DFT code (PAW, 480 eV, dipole correction) relaxed up to 6 Å on each side of the interface, and the same atoms of each slab alone, for up to three pairs of endings. The values are those of the pair with the highest work of separation less the cost of its two cuts, which is the potential's less what the bare slabs gain in DFT.", "check_against_measurements": {"summary": "The works were compared with published values for 30 pairs. The 6 pairs of solid elements, whose values rest on estimated surface energies, were 0.27 J/m² off (root mean square), but the 24 of a metal on a carbide, nitride or boride, mostly measured as liquid drops and then raised by 28% (the median by which the solid metals' calculated surface energies exceed their liquids' measured surface tensions), were 1.3 J/m² too high on average, and their differences hardly beat predicting none (1.15 against 1.26 J/m²). The work functions of 41 faces, nearly all of elements, were 0.31 eV off, and 0.11 eV too low on average. Works between other compounds, and the distance, are unchecked. About a fifth of the library was added after this comparison: most of its magnets, ordered alloys and semimetals, every crystal of over 24 atoms, and those with Pr, Nd or a noble gas.", "properties": {"work of separation": {"bar": "missed, with an error in a change of 1.18 J/m², against a bar of 0.45 and 1.44 for predicting no change", "least_change_taken_as_resolved": "1.45 J/m²"}, "contact potential": {"bar": "missed, with an error in a change of 0.41 eV, against a bar of 0.30 and 0.82 for predicting no change", "least_change_taken_as_resolved": "0.45 eV"}}}, "warnings": ["Nothing tests how far the two crystals would react in time, or whether this interface could be grown. Other faces, endings or oxygen contents can give very different values."], "caution": "Some of these results are doubtful; see the notes after them.", "substrate": {"formula": "RuAl", "space_group": "Pm-3m", "lattice_lengths_A": [2.979, 2.979, 2.979], "face": "(100)", "cells_in_the_ending": 1, "outer_planes_before_relaxing": "Ru, Al at 1.5 Å, Ru at 3.0 Å", "on_the_relaxed_bare_face": "each element's outermost atom lies at a depth of 0.0 Å for Ru and 1.4 Å for Al", "bare_work_function_eV": 4.44}, "film": {"formula": "TaTe4", "space_group": "P4/mcc", "lattice_lengths_A": [6.552, 6.552, 6.866], "face": "(100)", "cells_in_the_ending": 1, "outer_planes_before_relaxing": "Te₂, Te₂ at 1.2 Å, Ta₂ at 2.1 Å", "on_the_relaxed_bare_face": "each element's outermost atom lies at a depth of 0.0 Å for Te and 2.2 Å for Ta", "note": "The lattice lengths are the unstrained crystal's, and the bare levels the strained film's.", "bare_work_function_eV": 4.85}, "fit": "1 cell of TaTe₄(100) on 5 of RuAl(100), with [001] along [012], in 44.4 Å² and 60 atoms; the film is strained by +1.7% and −3.0% in the plane and +0.0% along its normal", "values": {"work_of_separation_J_per_m2": 3.28, "shortest_distance_across_A": 2.52, "contact_potential_eV": 0.41}, "standard_errors": {}, "definitions": {"work_of_separation_J_per_m2": "The energy to part the interface into two relaxed slabs, with the film still strained.", "shortest_distance_across_A": "The shortest distance between an atom of the substrate and one of the film.", "contact_potential_eV": "The film's work function less the substrate's, on the bare faces that join."}, "search": ["the learned potential PET-MAD, with D3's dispersion, relaxed 32 placings of 2 pairs of endings, and has a work of separation of 3.45 J/m² for this one", "RuAl ends, before relaxing and in one cell of its face, in Ru, Al at 1.5 Å, Ru at 3.0 Å", "TaTe₄ ends, before relaxing and in one cell of its face, in Te₂, Te₂ at 1.2 Å, Ta₂ at 2.1 Å"], "other_endings": [], "bonding": "shortest distance across 2.52 Å (Te–Ru, the film's atom first); contacts within 1.17 times their covalent radii and 0.7 Å of both atoms' shortest: Te–Ru 27.1 per nm² at 2.52–2.69 Å, Te–Al 4.5 per nm² at 3.02 Å", "structure": {"cell_A": [[2.979, 5.957, 0.0], [-5.957, 2.979, 0.0], [0.0, 0.0, 36.0]], "symbols": "Al Ru Al Ru Al Ru Al Ru Al Ru Al Ru Al Ru Al Ru Al Ru Al Ru Al Ru Al Ru Al Ru Al Ru Al Ru Al Ru Al Ru Al Ru Al Ru Al Ru Te Te Te Te Ta Ta Te Te Te Te Te Te Te Te Ta Ta Te Te Te Te", "substrate_atoms": 40, "positions_from_the_learned_potential_A": [[-1.49, 4.47, 6.52], [-2.98, 2.98, 7.79], [-1.49, 4.47, 9.34], [-2.98, 2.98, 10.79], [-1.49, 4.46, 12.27], [-2.99, 2.97, 13.77], [-1.53, 4.43, 15.19], [-2.98, 2.94, 16.84], [-1.49, 7.45, 6.52], [-2.98, 5.96, 7.79], [-1.49, 7.45, 9.34], [-2.98, 5.96, 10.79], [-1.49, 7.44, 12.27], [-2.99, 5.96, 13.76], [-1.5, 7.41, 15.23], [-3.05, 5.95, 16.72], [-4.47, 4.47, 6.52], [-2.98, 8.93, 7.79], [-4.47, 4.47, 9.34], [-2.98, 8.94, 10.79], [-4.47, 4.47, 12.27], [-5.95, 2.98, 13.76], [-4.47, 4.47, 15.26], [-5.89, 2.99, 16.72], [1.49, 4.47, 6.52], [0.0, 2.98, 7.79], [1.49, 4.47, 9.34], [0.0, 2.98, 10.79], [1.49, 4.47, 12.27], [0.01, 2.99, 13.77], [1.5, 4.5, 15.22], [-0.01, 3.02, 16.84], [-1.49, 1.49, 6.52], [0.0, 5.96, 7.79], [-1.49, 1.49, 9.34], [0.0, 5.96, 10.79], [-1.49, 1.5, 12.27], [-0.0, 5.96, 13.74], [-1.45, 1.52, 15.19], [-0.0, 5.95, 16.6], [-4.28, 6.25, 29.48], [-4.68, 2.72, 29.48], [-1.84, 5.03, 28.34], [-1.17, 0.97, 28.35], [-4.48, 4.49, 27.25], [-2.99, 7.47, 27.25], [0.26, 3.98, 26.37], [-3.26, 2.02, 26.38], [-2.82, 5.51, 25.13], [-0.19, 0.48, 25.13], [1.16, 3.55, 23.05], [-4.16, 2.44, 23.06], [-1.75, 4.99, 21.32], [-1.24, 1.01, 21.32], [-4.48, 4.48, 21.19], [-2.98, 7.46, 21.14], [1.58, 3.27, 18.99], [-1.53, 1.29, 18.22], [-1.46, 4.67, 18.22], [-4.56, 2.7, 18.99]], "relaxed_positions_A": [[-1.49, 4.47, 6.52], [-2.98, 2.98, 7.79], [-1.49, 4.47, 9.34], [-2.98, 2.98, 10.79], [-1.5, 4.46, 12.29], [-2.99, 2.97, 13.78], [-1.54, 4.42, 15.22], [-2.98, 2.94, 16.86], [-1.49, 7.45, 6.52], [-2.98, 5.96, 7.79], [-1.49, 7.45, 9.34], [-2.98, 5.96, 10.79], [-1.5, 7.44, 12.28], [-2.99, 5.95, 13.77], [-1.49, 7.42, 15.24], [-3.05, 5.98, 16.75], [-4.47, 4.47, 6.52], [-2.98, 8.93, 7.79], [-4.47, 4.47, 9.34], [-2.98, 8.94, 10.79], [-4.47, 4.47, 12.28], [-5.94, 2.98, 13.77], [-4.47, 4.47, 15.29], [-5.89, 2.96, 16.75], [1.49, 4.47, 6.52], [0.0, 2.98, 7.79], [1.49, 4.47, 9.34], [0.0, 2.98, 10.79], [1.5, 4.47, 12.28], [0.01, 2.99, 13.78], [1.49, 4.5, 15.23], [0.01, 3.02, 16.86], [-1.49, 1.49, 6.52], [0.0, 5.96, 7.79], [-1.49, 1.49, 9.34], [0.0, 5.96, 10.79], [-1.48, 1.49, 12.29], [-0.0, 5.96, 13.75], [-1.44, 1.53, 15.22], [-0.0, 5.96, 16.61], [-4.28, 6.25, 29.65], [-4.68, 2.72, 29.65], [-1.84, 5.02, 28.52], [-1.17, 0.96, 28.52], [-4.48, 4.49, 27.43], [-2.99, 7.46, 27.42], [0.26, 3.98, 26.55], [-3.26, 2.01, 26.56], [-2.82, 5.51, 25.31], [-0.19, 0.47, 25.3], [1.21, 3.53, 23.11], [-4.21, 2.44, 23.12], [-1.75, 4.94, 21.43], [-1.24, 1.03, 21.42], [-4.47, 4.47, 21.23], [-2.98, 7.45, 21.18], [1.57, 3.28, 19.03], [-1.51, 1.28, 18.22], [-1.47, 4.68, 18.23], [-4.55, 2.68, 19.03]], "largest_force_eV_per_A": 0.015}, "notes_on_the_results": {"warnings": ["The joined cell has rearranged, moving an atom of Te in TaTe₄ by 2.7 Å, and another search could end elsewhere.", "The crystals have begun to react or mix, and the values include that. These atoms have lost at least half of their shortest bonds to their own crystal, and are bonded to the other: 1 Te of TaTe₄ (from Ta to Ru).", "In the joined cell, through much of the slab of TaTe₄, some distances between neighbours have changed by about 0.4 Å beyond any strain, so it may no longer have the structure that is named."]}, "run_times": ["structure search with the learned potential PET-MAD and D3 (60 atoms): 160 s on 16 vCPUs (AMD EPYC).", "r²SCAN+rVV10 relaxation of a slab in our DFT code, 4 runs (20 to 60 atoms): 60 to 549 s each on 16 vCPUs (Intel Xeon).", "r²SCAN+rVV10 single point of a slab in our DFT code, 3 runs (20 to 60 atoms): 32 to 127 s each on 16 vCPUs (Intel Xeon)."]}